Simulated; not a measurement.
{"formula": "LaSc2Fe9", "space_group": "R-3m", "property": "magnetocrystalline anisotropy and orbital moments", "method": {"name": "r²SCAN with spin–orbit coupling, in the projected form, by second variation, summed by tetrahedra, without the spins' canting", "program": "dft", "known_error": "On 20 ferromagnetic metals in our tests, given their measured structures and orders, it had the measured easy direction for 16 and the anisotropy constant within a factor of two for 10, but another order can reverse its sign. r²SCAN has no unique form for spins that can tilt. On 60 random magnets with small cells, in the DFT code but with smearing, older PAW data and coarser k-meshes, the spin–orbit part in its multicollinear form, which we trust less, differed from the projected form's by a median of 21%, and had the other sign for 6."}, "notes": ["The anisotropy is for 0 K, and includes the dipolar energy. We haven't tested the orbital moments against measurements.", "An element's sites are numbered as they come in the structure.", "The remaining notes are on the crystal's structure and ground state.", "r²SCAN puts the magnetic metals Cr, Fe and Co too low in energy beside many of their compounds, so one that has been made can seem unstable, most of all where that element is among its competing phases.", "r²SCAN can give a metal moments that are too large, or that the real one lacks, and can choose the wrong order."], "values": {"anisotropy_constant_MJ_per_m3": -0.67, "anisotropy_energy_meV_per_magnetic_atom": -0.084, "easy_plane_at_right_angles_to": "c", "direction_is_clear_of_the_k_point_error": true, "field_that_turns_it_out_of_the_plane_T": 1.4, "spin_magnetisation_T": 1.23, "orbital_moments_μB": {"spins along c": {"La": -0.014, "Sc": -0.005, "Fe1": 0.03, "Fe2": 0.012, "Fe3": 0.041}, "spins along a": {"La": -0.015, "Sc": -0.003, "Fe1": 0.043, "Fe2": 0.045, "Fe3": 0.042}}}, "structure": {"cell": {"a": 5.061, "c": 24.374}, "sites": [["La", "3a", 0, 0, 0], ["Sc", "6c", 0, 0, 0.1442], ["Fe", "3b", 0, 0, 0.5], ["Fe", "6c", 0, 0, 0.333], ["Fe", "18h", 0.1665, 0.8335, 0.2477]], "relaxed_in": "r²SCAN", "starting_structure": "a guess, made by putting other elements into a known structure and scaling its cell"}, "ground_state": {"method": "r²SCAN", "program": "dft", "energy_above_hull_meV_per_atom": 69, "magnetic_order": "ferrimagnetic"}, "notes_on_the_results": {"notes": ["Spin–orbit coupling is added to the collinear state by second variation. In r²SCAN the spin moments within atomic spheres are La −0.31, Sc −0.70, Fe1 2.38, Fe2 2.73, Fe3 2.62 μB. The magnetic atoms are taken to be those of Fe1, Fe2 and Fe3.", "The spins lie in the plane at right angles to c. Along c they cost 0.084 meV per magnetic atom more, so K = −0.67 MJ/m³, to within about 0.02 from the k-points and how they are summed.", "In meV per magnetic atom, the energy along a less that along c is made of −0.094 from spin–orbit coupling in second variation with smearing, −0.005 from removing the smearing and +0.015 from the dipolar fields between the atoms (without a sample's shape). Half the change in each element's spin–orbit energy is La +0.098, Sc +0.000, Fe −0.190. That splits what two elements cause together equally between them, and would add up to the first part if second order were exact.", "Orbital moments are means over a site's atoms, projected on orthogonalised (Löwdin) atomic orbitals, in second variation, and positive where parallel to the atom's spin.", "As a magnet it has no easy axis, and so no magnetic hardness.", "The dipolar part is summed over the spin density of the run without spin–orbit coupling. It leaves out each atom's field on itself, taking an atom to be all the points that lie nearest to it. With touching spheres as the atoms, it would be +0.016 meV per magnetic atom, in place of +0.015.", "In its projected form, r²SCAN sees the spin density only along the direction that is being tested, so a tilt of the spins away from that direction has no exchange field. Symmetry lets the spins cant when they lie along some of these directions. The projected form leaves out the energy of that canting, which can exceed the whole anisotropy, and reverse its sign.", "The finest k-mesh has 6,912 points. The directions' energies are summed on it by tetrahedra, which have no smearing but converge more slowly with the k-mesh. The density, the spin and orbital moments and the elements' shares have a Gaussian smearing of 0.1 eV. The PAW data and the cutoff, of 561 eV, are the defaults of the DFT code."]}, "run_times": {"this_property": ["r²SCAN single point (12 atoms, 256 k-points, spin-polarised): 41 s on 4 vCPUs (Intel Xeon).", "NumPy and SciPy, dipolar sum over the spin density: 9 s on 4 vCPUs (Intel Xeon).", "r²SCAN single point with force-theorem magnetic anisotropy, continued from the converged state, 2 runs (12 atoms, 256 k-points, spin-polarised): 6.9 min (2,048-point k-mesh for the non-self-consistent bands) and 14 min (6,912-point k-mesh for the non-self-consistent bands) on 4 vCPUs (Intel Xeon).", "Together these used 85 vCPU-minutes."]}}